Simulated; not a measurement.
{"fragment": "Al(CH3)2Cl", "formula": "AlC2H6Cl", "covered_by": "Al*, 24 in the cell, or 17.5 a nm²", "face": "γ-TiAl(110)", "about": "Part of a network of reactions for the thermal atomic layer deposition of TiAl on itself. The slab was cut from the crystal at rev-vdW-DF2's lattice (a = 2.808, c = 4.064 Å), and is 8.4 Å thick, with its lowest 57% of atoms held and Al outermost. Its indices are those of the usual four-atom cell, whose a is √2 times that one. In rev-vdW-DF2 it had the lowest surface energy, by only 1 to 3%, of 8 endings of 5 low-index faces that aren't polar, each in its smallest cell, at chemical potentials midway between those of the film's equilibria with its two neighbouring solids. In rev-vdW-DF2's tests of this slab with Cl, CO and an adatom, a finer k-mesh than the energies' moved an energy of adsorption by up to 0.02 eV (1.3%), a wider cell (where the site was the same) by 0.02 eV (1.4%), and more held layers by 0.09 eV (6.0%), where the percentages are of those energies' mean size. The film is taken to be this form of the crystal, though it may grow in another, or be amorphous. The clean slab has no moment in rev-vdW-DF2, but r²SCAN+rVV10 has a magnetic state that is 5 meV an atom lower, which isn't used.", "method": "Plane-wave PAW DFT in our DFT code. rev-vdW-DF2 made the structures and vibrations, from starts that learned potentials proposed, and r²SCAN+rVV10, optB88-vdW and RPBE are single points on those structures. optB88-vdW is close kin to rev-vdW-DF2, so their agreement shows little. RPBE has no dispersion, so it binds large fragments too weakly, to the slab and to each other. A star marks what is adsorbed. Energies are electronic, with no zero-point energy unless they say so. PET-MAD ran with D3 dispersion. The slab is Al48Ti36, with its lowest 48 atoms held, in a cell of 1.37 nm² by 30 Å, with a dipole correction. Its k-mesh is 2×2 shifted for structures and 3×3 for energies, which are extrapolated from a Gaussian smearing of 0.2 eV. Each energy had a search for lower electronic states. rev-vdW-DF2's also tested for a magnet, and the other methods have spin only where it found one. In a bond or a structure the slab's atoms are marked (s) and the layer's (l), and z is from the slab's highest atom under the layer alone. Atoms count as bonded within 1.22 times the sum of their covalent radii plus 0.1 Å, and hollows of different stacking aren't told apart. Wavenumbers are with the slab held still, so by the reduced mass the stretch of a bond to one of its atoms is too low, by up to about half where that atom is much the lighter. The layer is held still too, so the stretch of a heavy atom's bond to one of its light atoms can be several times too low. The layer serves as the surface. Its atoms stay near their places in the lowest arrangement found in which all touch the slab, and none of the slab's moves by over about 1.8 Å. Each energy is taken against that layer alone. Whatever the equation names is added to the whole layer. Whether such a layer would form, or last at a process's temperature, isn't tested here.", "the_layer_alone_in_rev-vdW-DF2": {"copies_by_their_bonds": {"Al to 4 Al and 1 Ti": 12, "Al to 1 Al": 12}, "contacts_of_bonding_length_between_copies": {"Al–Al": 72}}, "known_errors": ["Against 9 binding energies of H, O and small molecules on Ru, Rh and Ir, derived from measurements, the mean absolute error was 0.33 eV (29% of the mean size) in rev-vdW-DF2, 0.49 (43%) in r²SCAN+rVV10, 0.33 (29%) in optB88-vdW and 0.29 (25%) in RPBE. In rev-vdW-DF2, all of them were too strong. RPBE's error is mostly that of NH₃ and two alkanes, which it binds too weakly or not at all. In rev-vdW-DF2, 7 differences between them of over 0.2 eV (0.61 on average) were 25% off, and 100% had the right sign. So rev-vdW-DF2 missed our pass mark (0.2 eV and 25%, with differences under 50% off and 85% right in sign). Trends between faces are barely tested. No measured case had a halogen, a precursor or a large ligand, or was on Mo or a compound.", "In all 26 whole reactions that were checked against tabulated enthalpies (of metal halides, carbonyls and RuO₄), all four methods put the way from the gaseous precursor to the film too far uphill, by a mean 1.6 to 1.9 eV a molecule (47% to 57% of the mean size). Their spread doesn't show this error, and how it's shared among the steps is unknown.", "That check is of clean faces. Among spectators only two values were checked, water's binding among O on Ru and CO's barrier to burning among O on Rh (with 0.44 of a layer, against the measured 0.5), and the mean absolute error was 0.18 eV (20% of the mean size) in rev-vdW-DF2, 0.33 (37%) in r²SCAN+rVV10, 0.18 (21%) in optB88-vdW and 0.27 (30%) in RPBE. These are too few for a pass.", "A lower arrangement may exist. A fragment that is no step's reactant has seldom had such a start.", "Of 161 random states and tops on covered faces, a search twice as long from another seed found one lower by over 0.1 eV for 29 (18%), by 1.12 eV at most, and only a higher one for 25. It found one for 1 of the 2 that had none.", "In 14 random cases with no spin in the narrower cells, VASP's r²SCAN+rVV10 gave the saddles' heights over their two ends within 0.008 eV of this program's on average (1.0% of their mean size), and 0.04 eV at worst."], "search": "The learned potential PET-MAD relaxed 112 starts, and then 64 changes to the lowest. The starts brought the free molecule down onto the layer, and as that could bond its centre to the surface, 48 more were docked. Another learned potential relaxed the lowest again, with more starts. DFT relaxed 5 of the proposed structures.", "reaction": "Al(CH3)2Cl(g) → Al(CH3)2Cl*", "its_energy_eV": {"covered": {"rev-vdW-DF2": -1.11, "r²SCAN+rVV10": -1.17, "optB88-vdW": -1.19, "RPBE": -0.42, "range": "0.77 eV, 79% of their mean size (0.08 eV without RPBE)", "signs": "agree"}, "clean": {"rev-vdW-DF2": -1.3, "r²SCAN+rVV10": -1.48, "optB88-vdW": -1.29, "RPBE": -0.5}}, "rise_from_the_clean_face_eV": {"rev-vdW-DF2": 0.19, "r²SCAN+rVV10": 0.31, "optB88-vdW": 0.09, "RPBE": 0.09, "range": "0.22 eV, 129% of their mean size (0.22 eV without RPBE)", "signs": "agree"}, "in_rev-vdW-DF2": {"bonded": "Al to 1 Al; Cl to 1 Al", "bonded_on_the_clean_face": "Al to 4 Al and 1 Ti; C to 1 Al; Cl to 1 Al", "bonds_to_the_slab_Å": {"Al1–Al(l)": [2.66], "Cl10–Al(l)": [2.31]}, "own_bonds_Å": {"Al1–C2": 1.97, "Al1–C6": 1.97, "Al1–Cl10": 2.4}, "bader_charge_e": -0.28, "bader_charges_e": {"Al1": 2.08, "C2": -0.71, "C6": -0.71, "Cl10": -0.88}, "work_function_eV": {"the_layer_alone": 4.44, "with_it": 4.55}, "structure_Å": "Al1 0.00 0.00 5.44; C2 -1.74 0.42 6.27; H3 -1.76 0.06 7.31; H4 -1.92 1.51 6.28; H5 -2.57 -0.06 5.73; C6 1.76 0.37 6.25; H7 1.98 1.45 6.25; H8 1.78 0.02 7.30; H9 2.57 -0.14 5.72; Cl10 -0.03 -2.39 5.23; Al(l) 0.00 0.64 2.86; Al(l) -0.01 -2.34 2.92"}, "doubts": ["Some of these results are doubtful; see the notes after them."], "notes_on_the_results": {"doubts": ["In rev-vdW-DF2 1 of 5 starts of Al(CH3)2Cl* didn't stay as they were. The lowest of those became Al(CH3)Cl* + CH3*, 0.20 eV above the given state, which may be short-lived."]}, "run_times": ["a search for a fragment's layers with the learned potential PET-MAD (114 atoms): 3,559 s on 16 vCPUs (AMD EPYC).", "anneals by molecular dynamics, and relaxations with a learned potential, and not DFT (108 atoms): 106 s on one shared H100.", "relaxations with a learned potential, and not DFT, 2 runs (108 to 118 atoms): 1 to 39 s each on one shared H100.", "rev-vdW-DF2 relaxation of a slab in our DFT code, 6 runs (108 to 118 atoms): 40 to 604 s each on 16 vCPUs (AMD EPYC, Intel Xeon).", "rev-vdW-DF2 single point on a slab in our DFT code, with a search for lower electronic states, 4 runs (108 to 118 atoms): 25 to 806 s each on 16 vCPUs (AMD EPYC, Intel Xeon).", "a search for a fragment's poses with the learned potential PET-MAD (118 atoms): 1,102 s on 16 vCPUs (AMD EPYC).", "r²SCAN+rVV10 single point on a slab in our DFT code, with a search for lower electronic states, 2 runs (108 to 118 atoms): 169 to 521 s each on 16 vCPUs (AMD EPYC, Intel Xeon).", "optB88-vdW single point on a slab in our DFT code, with a search for lower electronic states, 2 runs (108 to 118 atoms): 95 to 142 s each on 16 vCPUs (Intel Xeon).", "RPBE single point on a slab in our DFT code, with a search for lower electronic states, 2 runs (108 to 118 atoms): 35 to 50 s each on 16 vCPUs (AMD EPYC).", "rev-vdW-DF2 force constants of an adsorbate by finite differences in our DFT code, 2 runs (118 atoms): 519 to 1,024 s each on 16 vCPUs (AMD EPYC, Intel Xeon)."]}